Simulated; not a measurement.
{"material": "amorphous Ni₆₁Cu₁₆Ca₁₃Ti₁₀", "family": "amorphous metals", "design": {"base": "Ni", "second": "Ca", "second_percent": 13, "third": "Ti", "third_percent": 10, "fourth": "Cu", "fourth_percent": 16}, "nominal_atomic_percent": {"Ca": 13.0, "Cu": 16.0, "Ni": 61.0, "Ti": 10.0}, "method": "One cell of this glass, which learned potentials quenched from the melt and DFT then relaxed. One cell's values scatter about the glass's. So fast a quench leaves more disorder than a real glass has, and the composition may really crystallise or unmix. VASP then calculated the cells in r²SCAN at one k-point, without spin. A cell counts as relaxed if no force is over 0.15 eV/Å. For the moduli, our DFT code relaxed the atoms of this cell further, to a tolerance of 0.01 eV/Å, in r²SCAN at one k-point, at VASP's volume and with spin treated as in VASP. No atom moved by more than 0.03 Å. Our DFT code then relaxed the atoms again under each of six strains, at ±1%. A cell gives no moduli if an atom then moves by over 0.15 Å. One k-point is coarse for a metal, so a finer mesh could move the moduli either way. The moduli are Voigt's averages, an upper bound. Neighbours are counted within the mean of their solid-angle shells, and their means are over the atoms. The mean bond length averages each kind of bond's median. The formation energy is from the elements' crystals and molecules, whose runs had their own cutoff and k-meshes, with no correction.", "check_against_measurements": {"summary": "Against measurements on amorphous metals, this method's mean error, and its root-mean-square error in a change, were: density 3% high and 9% (31 cases); Young's modulus 9% low and 17% (58 cases, and 2 with no value). Over amorphous materials of all sorts, they were 1% high and 2% for 50 bond lengths, and 1% high and 13% for 53 coordination numbers. No formation energy or thermal conductivity was compared. Magnetisations were compared almost only for alloys rich in Fe, Co and Ni. The spins start parallel, so a dilute alloy can keep a moment here and really be no ferromagnet, as Co₄₅Y₅₅ did, with 0.12 T. Moduli for which DFT relaxed the atoms under strain, as here, weren't compared with measurements. In those that were, a learned potential proposed how the atoms shift, which relaxes them less fully, and so gives stiffer values. So this record's method is probably further below measured moduli, on average, than that comparison shows.", "properties": {"density": {"bar": "missed, with an error in a change of 9%, against a bar of 5.5% and 80% for predicting no change", "least_change_taken_as_resolved": "10%"}, "Young's modulus": {"bar": "unchecked", "least_change_taken_as_resolved": "22%"}}}, "atoms_in_the_cell": {"Ca": 13, "Cu": 16, "Ni": 61, "Ti": 10}, "density_g_per_cm3": 6.687, "youngs_modulus_gpa": 67.896, "mean_coordination": 11.52, "mean_bond_length_angstrom": 2.64, "formation_energy_ev_per_atom": -0.05, "bulk_modulus_gpa": 109.355, "shear_modulus_gpa": 24.309, "failures": [], "structure_from_the_learned_potential": {"cubic_cell_side_angstrom": 11.188, "positions_angstrom": {"Ca": [[10.202, 10.798, 2.785], [8.071, 5.39, 2.332], [10.129, 3.324, 11.125], [7.884, 5.893, 9.378], [8.127, 8.267, 4.775], [5.803, 3.472, 0.472], [7.158, 8.318, 0.87], [1.405, 1.956, 2.436], [2.804, 10.018, 3.51], [0.143, 7.074, 10.991], [6.396, 0.289, 8.33], [0.349, 8.716, 5.361], [2.528, 2.574, 10.508]], "Cu": [[9.937, 8.068, 2.207], [6.69, 3.519, 8.001], [1.096, 7.663, 2.609], [4.104, 3.003, 4.04], [2.907, 6.618, 6.937], [7.235, 10.214, 3.041], [5.223, 6.979, 8.007], [7.552, 1.813, 10.426], [5.332, 6.101, 0.894], [5.104, 5.136, 9.553], [5.092, 10.216, 1.942], [1.228, 4.667, 1.171], [4.276, 1.49, 2.052], [5.355, 0.756, 0.041], [4.608, 2.779, 8.711], [7.689, 1.803, 6.252]], "Ni": [[0.972, 5.966, 5.66], [7.973, 7.914, 7.575], [8.475, 3.378, 4.341], [5.991, 8.866, 6.719], [3.151, 5.422, 11.053], [8.718, 10.137, 7.288], [2.943, 10.949, 0.658], [7.083, 10.729, 5.558], [3.583, 0.97, 7.599], [10.29, 4.408, 8.436], [0.052, 9.493, 9.673], [2.253, 10.553, 6.534], [7.4, 10.603, 10.844], [10.512, 6.388, 3.857], [9.196, 0.772, 0.55], [3.017, 4.721, 8.531], [3.789, 0.152, 9.658], [6.424, 2.864, 3.073], [4.596, 7.442, 10.332], [1.062, 4.833, 9.836], [10.379, 2.068, 4.08], [3.439, 3.952, 1.969], [9.484, 0.125, 5.449], [1.42, 1.633, 7.035], [11.06, 10.707, 7.277], [8.604, 4.071, 6.711], [0.326, 0.342, 11.095], [8.783, 2.495, 2.167], [9.784, 9.69, 0.321], [10.539, 4.295, 5.203], [5.112, 7.648, 2.806], [10.555, 4.09, 2.81], [2.631, 7.158, 4.462], [5.239, 2.041, 6.252], [5.257, 5.118, 3.229], [3.063, 1.206, 5.199], [7.998, 1.122, 3.911], [10.263, 8.359, 7.847], [6.402, 8.731, 9.225], [0.053, 2.116, 8.91], [0.608, 6.468, 8.117], [8.729, 9.129, 9.483], [7.044, 0.941, 1.647], [8.804, 2.553, 8.55], [8.494, 5.605, 4.912], [2.476, 9.16, 10.229], [6.953, 6.035, 6.623], [5.448, 9.307, 4.392], [3.637, 8.684, 5.947], [0.985, 9.508, 0.995], [4.856, 4.825, 7.021], [3.311, 4.982, 5.073], [1.409, 3.06, 4.991], [1.403, 5.122, 3.522], [1.58, 8.693, 7.943], [4.887, 9.658, 10.79], [0.703, 0.541, 5.076], [4.656, 10.792, 6.065], [3.322, 8.423, 1.132], [3.218, 3.163, 6.637], [2.599, 6.938, 9.305]], "Ti": [[1.125, 4.169, 7.256], [6.313, 3.973, 5.276], [3.968, 9.234, 8.302], [1.554, 11.161, 8.963], [5.59, 0.792, 4.141], [9.858, 6.194, 6.723], [10.275, 2.073, 6.554], [3.203, 6.271, 2.304], [9.637, 0.271, 9.327], [5.058, 6.757, 5.176]]}}, "structure_relaxed_by_dft": {"cubic_cell_side_angstrom": 11.159, "positions_angstrom": {"Ca": [[10.196, 10.713, 2.794], [8.036, 5.388, 2.305], [10.1, 3.317, 11.089], [7.875, 5.902, 9.383], [8.115, 8.251, 4.747], [5.778, 3.441, 0.469], [7.123, 8.297, 0.863], [1.379, 1.947, 2.419], [2.787, 10.015, 3.507], [0.15, 7.058, 10.965], [6.387, 0.275, 8.315], [0.358, 8.684, 5.374], [2.526, 2.561, 10.464]], "Cu": [[9.872, 7.988, 2.172], [6.695, 3.552, 8.035], [1.08, 7.67, 2.599], [4.066, 2.956, 4.032], [2.878, 6.597, 6.883], [7.233, 10.185, 3.005], [5.133, 6.955, 7.984], [7.558, 1.806, 10.424], [5.366, 6.057, 0.91], [5.093, 5.117, 9.539], [5.068, 10.191, 1.952], [1.211, 4.65, 1.156], [4.259, 1.468, 2.044], [5.356, 0.727, 0.028], [4.606, 2.79, 8.66], [7.667, 1.816, 6.242]], "Ni": [[0.967, 5.946, 5.639], [7.991, 7.892, 7.559], [8.428, 3.364, 4.324], [5.988, 8.812, 6.692], [3.14, 5.395, 11.028], [8.732, 10.114, 7.285], [2.97, 10.947, 0.661], [7.087, 10.696, 5.567], [3.562, 0.991, 7.571], [10.277, 4.375, 8.406], [0.043, 9.477, 9.67], [2.242, 10.532, 6.53], [7.424, 10.591, 10.834], [10.453, 6.4, 3.859], [9.191, 0.753, 0.595], [3.023, 4.703, 8.494], [3.789, 0.137, 9.616], [6.403, 2.858, 3.088], [4.592, 7.396, 10.357], [1.083, 4.829, 9.819], [10.328, 2.072, 4.079], [3.417, 3.931, 1.958], [9.484, 0.171, 5.478], [1.417, 1.655, 7.009], [11.043, 10.718, 7.283], [8.572, 4.072, 6.69], [0.306, 0.354, 11.057], [8.739, 2.492, 2.162], [9.748, 9.608, 0.336], [10.519, 4.303, 5.146], [5.067, 7.62, 2.808], [10.505, 4.088, 2.77], [2.647, 7.146, 4.402], [5.225, 2.05, 6.225], [5.215, 5.087, 3.212], [3.038, 1.187, 5.194], [7.986, 1.092, 3.899], [10.256, 8.325, 7.842], [6.351, 8.695, 9.181], [0.05, 2.019, 8.906], [0.601, 6.44, 8.106], [8.692, 9.088, 9.459], [7.005, 0.956, 1.652], [8.781, 2.524, 8.525], [8.463, 5.597, 4.894], [2.472, 9.137, 10.213], [6.92, 6.058, 6.592], [5.457, 9.311, 4.358], [3.648, 8.641, 5.924], [1.012, 9.521, 0.98], [4.863, 4.808, 6.983], [3.319, 4.97, 5.018], [1.414, 3.065, 4.973], [1.372, 5.135, 3.496], [1.577, 8.663, 7.944], [4.873, 9.622, 10.777], [0.696, 0.548, 5.046], [4.635, 10.751, 6.059], [3.282, 8.423, 1.154], [3.209, 3.172, 6.611], [2.65, 6.916, 9.238]], "Ti": [[1.109, 4.17, 7.225], [6.277, 3.989, 5.278], [3.946, 9.211, 8.272], [1.554, 11.124, 8.951], [5.609, 0.791, 4.154], [9.82, 6.188, 6.73], [10.257, 2.108, 6.53], [3.186, 6.245, 2.239], [9.584, 0.253, 9.323], [5.059, 6.761, 5.135]]}}, "run_times": ["tight r²SCAN relaxation in our DFT code, 6 runs (100 atoms): 28 to 50 s each on 16 vCPUs (AMD EPYC, Intel Xeon).", "r²SCAN relaxations in our DFT code at a strain of each sign, 27 runs (100 atoms): 57 to 224 s each on 16 vCPUs (AMD EPYC, Intel Xeon)."]}